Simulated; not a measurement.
{"formula": "PtRu2O6", "space_group": "P-3m1", "property": "band gap", "method": {"name": "HSE06, without phonons or spin–orbit coupling", "program": "dft", "known_error": "In our one test on a magnet of a 4d or 5d metal HSE06's gap was about 2 eV wider than the measured one, and in 44 magnetic insulators of 3d metals it missed by 0.7 eV on average."}, "notes": ["Whether the gap is direct is judged in the zone of the magnetic cell, which is twice as large as the crystal's primitive cell and folds its bands.", "Spin–orbit coupling, which is left out, may change this gap.", "An atomic sphere holds only a third to three quarters of a 4d or 5d ion's spin.", "The remaining notes are on the crystal's structure and ground state.", "The magnetic orders were compared without spin–orbit coupling, which is strong on Ru, and can change which is lowest.", "r²SCAN can choose the wrong magnetic order, or give one to a crystal that really has none."], "caution": "Some of these results are doubtful; see the notes after them.", "structure": {"cell": {"a": 8.672, "c": 4.571}, "sites": [["Pt", "1a", 0, 0, 0], ["Pt", "2d", "1/3", "2/3", 0.4764], ["Ru", "6g", 0.3562, 0, 0], ["O", "6i", 0.1187, 0.8813, 0.7949], ["O", "6i", 0.2228, 0.7772, 0.234], ["O", "6i", 0.445, 0.555, 0.727]], "relaxed_in": "r²SCAN", "starting_structure": "a calculated one from the Alexandria database"}, "values": {"band_gap_eV": 1.41, "gap_type": "direct", "least_direct_gap_eV": 1.41, "band_gap_with_spin_orbit_eV": null, "sizes_of_the_largest_moments_within_atomic_spheres_μB": {"Ru": 0.69}}, "ground_state": {"method": "r²SCAN", "program": "dft", "energy_above_hull_meV_per_atom": 95, "band_gap_eV": 0.16, "band_gap_with_spin_orbit_eV": 0.17, "magnetic_order": "antiferromagnetic"}, "notes_on_the_results": {"notes": ["HSE06 can hold up moments and open a false gap in a compound of a 4d or 5d metal that is really a metal, as many ruthenates and molybdates are.", "HSE06 with spin–orbit coupling isn't set up here for magnets. The change that the coupling makes in r²SCAN would leave a gap of 1.41 eV, but what it does to this partly filled shell there needn't hold in HSE06.", "The remaining notes are on the crystal's structure and ground state.", "The ground state's band edges weren't searched for again with spin–orbit coupling, so its gap with that may be too wide."]}, "run_times": {"this_property": ["HSE06 single point with band energies, 2 runs (54 atoms, 9 k-points, bands at 4 k-points, spin-polarised): 89 s to 2.2 min each on 32 vCPUs."]}}